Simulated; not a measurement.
{"formula": "Cs2Cr2USe6", "space_group": "C2/m", "property": "orbital make-up of the electronic states", "method": {"name": "r²SCAN+rVV10, with Löwdin's projections of the states", "program": "our DFT code", "known_error": "In our tests on 61 crystals, our DFT code and VASP agreed within 0.05 eV on a centre and 1 point on a share nine times in ten, but another choice of orbitals often changes a share by 10 to 60% of itself, and typically moves a centre by 0.1 eV, or by 0.3 for an early metal's d and 0.7 for a metal's p."}, "notes": ["Our DFT code projects the states on free atoms' orbitals, made orthogonal by Löwdin's method, and our own script averages over energy, so counts and shares are approximate.", "A shell's centre is the mean energy of the middle 80% of its filled states, over all its element's atoms, and its marks are the means around their 10% and 90% points. Its count includes its share of the bonds, so a formally empty shell has one too.", "Energies are from the valence-band top, and states are counted down to −12 eV, or −17 for Cs 5p, Cr 3d, U 6d and Se 4p. A shell may have gaps between its marks, so its centre is a mean and needn't be a level. Weight in a distant band can pull a mark far out, and the centre too.", "In reality the 5f states of U are much changed by spin–orbit coupling and by correlation, which are left out, so their figures are only a rough guide.", "The shares of the highest filled and the lowest empty state are means over any states that are degenerate with them. Those within 0.3 eV can differ, since a flatter band nearby can outweigh that state.", "The rest of the states lies in shells that aren't named, such as most elements' outer s, or in no orbital, as between the atoms. Most metals' empty p shells aren't projected on, so their neighbours' counts and shares take in part of that weight.", "The empty d shell of Cs isn't projected on, so the other atoms' shares take in part of that weight.", "The d shell of U is wide enough to take in part of the neighbours' states, so its weight in the filled states can be too high.", "These states are calculated without spin–orbit coupling, which would split Cs 5p and Se 4p, and could mix or swap the make-up of the band edges.", "The remaining notes are on the crystal's structure and ground state.", "A partly filled 5f shell has several states in r²SCAN, and a calculation can end in one that is up to 0.1 eV per atom above the lowest, with another gap and another ranking of the magnetic orders.", "The ground state's moments on uranium are the spins alone, without the orbital moments that spin–orbit coupling brings. The real moments on uranium, and their order, may be quite different, or they may vanish.", "r²SCAN puts the filled 5f levels of uranium too high and the empty ones too low, so the real gap may be much wider than r²SCAN's.", "The ground state's band edges weren't searched for again with spin–orbit coupling, so its gap with that may be too wide. The ground state's two gaps alone don't show whether spin–orbit coupling has inverted the bands.", "With spin–orbit coupling a gap in r²SCAN+rVV10 is usually too narrow, unless the bands are inverted, so it needn't be nearer the real one than the gap without.", "r²SCAN+rVV10 can choose the wrong magnetic order, or give one to a crystal that really has none."], "values": {"filled_shells": {"Cs 5p": {"electrons_per_atom": 6.0, "centre_eV": -9.42, "lower_mark_eV": -10.0, "upper_mark_eV": -9.0}, "Cr 3d": {"electrons_per_atom": 4.7, "centre_eV": -2.38, "lower_mark_eV": -4.3, "upper_mark_eV": -1.2}, "U 6d": {"electrons_per_atom": 2.4, "centre_eV": null, "lower_mark_eV": null, "upper_mark_eV": -1.8}, "U 5f": {"electrons_per_atom": 2.9, "centre_eV": -0.63, "lower_mark_eV": -2.3, "upper_mark_eV": -0.1}, "Se 4p": {"electrons_per_atom": 4.7, "centre_eV": -2.71, "lower_mark_eV": -4.3, "upper_mark_eV": -1.3}}, "shares_within_0.3_eV_of_the_valence_band_top_percent": {"U 5f": 84, "Se 4p": 10, "Cr 3d": 5, "the rest": 2}, "shares_within_0.3_eV_of_the_conduction_band_bottom_percent": {"U 5f": 59, "Cr 3d": 22, "Se 4p": 14, "U 6d": 1, "the rest": 4}, "shares_of_the_highest_filled_state_percent": {"U 5f": 82, "Se 4p": 16, "the rest": 2}, "shares_of_the_lowest_empty_state_percent": {"U 5f": 42, "Cr 3d": 35, "Se 4p": 14, "U 6d": 3, "the rest": 7}}, "structure": {"cell": {"a": 6.642, "b": 11.573, "c": 8.699, "beta": 103.66}, "sites": [["Cs", "4g", 0, 0.1626, 0], ["Cr", "4h", 0, 0.3338, 0.5], ["U", "2c", 0, 0, 0.5], ["Se", "4i", 0.3106, 0, 0.3236], ["Se", "8j", 0.2339, 0.1793, 0.6721]], "relaxed_in": "r²SCAN+rVV10", "starting_structure": "a calculated one from the Alexandria database"}, "ground_state": {"method": "r²SCAN+rVV10", "program": "our DFT code", "energy_above_hull_meV_per_atom": 19, "magnetic_order": "antiferromagnetic"}, "notes_on_the_results": {"notes": ["Part of U 6d lies far down, among the s bands, which pull its lower mark down to −13.0 eV, and can pull its centre too, which comes out at −4.67 eV, so neither is given as a value.", "The highest energy at which Cs 5p holds most of the states is −8.92 eV, and the next band begins 3.80 eV above that."]}, "run_times": {"this_property": ["Our DFT code, r²SCAN+rVV10 single point with density of states (22 atoms, 75 k-points, 400-point k-mesh for the density of states, spin-polarised): 8.5 min on 16 vCPUs (Intel Xeon).", "Our DFT code, r²SCAN+rVV10 single point with density of states (22 atoms, 192 k-points, 400-point k-mesh for the density of states, spin-polarised): 20 min on 32 vCPUs (Intel Xeon).", "Together these used 13 vCPU-hours."]}}